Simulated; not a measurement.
{"formula": "Sc2Cu3Si", "space_group": "P6_3/mmc", "property": "plasma frequency and Fermi velocity", "method": {"name": "r²SCAN", "program": "The DFT code and BoltzTraP2 26.3.1", "known_error": "In our tests on 28 metals, its plasma frequencies missed the measured ones by 13% in the median and were mostly too high, most of all in the magnets Fe and FeSn, at 1.7 and 2.6 times the measured."}, "notes": ["BoltzTraP2 interpolated the bands from 105 irreducible k-points. The sums over the Fermi surface are at 300 K, without spin–orbit coupling. The plasma frequency is Drude's, unscreened. All electrons are taken to have one mean free path λ, which isn't calculated. Correlations that make electrons heavier are left out."], "structure": {"cell": {"a": 5.078, "c": 7.897}, "sites": [["Sc", "4f", "1/3", "2/3", 0.0508], ["Cu", "6h", 0.8316, 0.6632, 0.25], ["Si", "2a", 0, 0, 0]], "relaxed_in": "r²SCAN", "starting_structure": "a calculated one from the Alexandria database"}, "values": {"plasma_frequency_eV": 2.98, "rms_fermi_velocity_1e5_m_per_s": 3.14, "resistivity_times_mean_free_path_1e-16_ohm_m2": 19.0, "lowest_plasma_frequency_eV": 2.86, "highest_plasma_frequency_eV": 3.2, "resistivity_times_mean_free_path_along_best_axis_1e-16_ohm_m2": 16.2, "resistivity_times_mean_free_path_along_worst_axis_1e-16_ohm_m2": 20.8}, "ground_state": {"method": "r²SCAN", "program": "dft", "energy_above_hull_meV_per_atom": 8, "magnetic_order": "none"}, "notes_on_the_results": {"notes": ["The plasma frequency is 2.86 eV in the ab plane and 3.20 along c, with a root mean square of 2.98. On their own k-mesh, these sums have 0.51 states per eV and atom at the Fermi level.", "The resistivity times λ is 20.8 × 10⁻¹⁶ Ω m² in the ab plane and 16.2 along c, with a harmonic mean of 19.0."]}, "run_times": {"this_property": ["r²SCAN single point with band energies (12 atoms, 320 k-points, bands at 48 k-points): 13 s on 4 vCPUs (AMD EPYC).", "r²SCAN single point with band energies, 2 runs (12 atoms, 320 k-points): 8 s (bands at 105 k-points) and 24 s (bands at 320 k-points) on 16 vCPUs (AMD EPYC).", "BoltzTraP2, band interpolation and Boltzmann transport, 2 runs (12 atoms, 9 bands): 4 s (105 irreducible k-points) and 5 s (48 irreducible k-points) on 4 vCPUs (Intel Xeon).", "Together these used 10 vCPU-minutes."]}}